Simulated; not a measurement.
{"formula": "Pd2RhTe6", "space_group": "P-31m", "property": "relaxed structure and formation energy", "method": {"name": "r²SCAN+rVV10", "program": "dft", "known_error": "On layered crystals in our tests, it missed measured formation enthalpies by 0.08 eV per atom and volumes by 1.9% on average. Its competing phases and elements may have used any of our builds. Put on one zero, their energies agreed within 0.13 meV per atom in nine of ten, but about one magnetic run in fifty ended in another state."}, "notes": ["A learned potential took the relaxation's first steps, and DFT finished it. No distortion of lower symmetry was looked for, except any that an order of spins or orbitals brings, so the crystal may be unstable against one.", "The values with spin–orbit coupling rest on a further run, with no atom moved. All the others leave it out.", "The hull is built from a list of measured and predicted phases of these elements, in the same method. Most of those were relaxed by a learned potential and then loosely by DFT, which in a few left the potential's cell as it was.", "In our tests the cohesive energies of 22 transition metals missed by 0.4 eV per atom on average, and a compound carries its elements' errors in proportion.", "The states at the Fermi level are averaged over about 0.1 eV.", "The formation energy is relative to fcc Pd (ferromagnetic in r²SCAN+rVV10, unlike the real metal; the moments lower that metal by about 10 meV per Pd atom), fcc Rh and trigonal Te.", "Our list of phases has no other structure of this formula, so none was compared."], "structure": {"cell": {"a": 6.968, "c": 5.204}, "sites": [["Pd", "2c", "1/3", "2/3", 0], ["Rh", "1a", 0, 0, 0], ["Te", "6k", 0.3266, 0, 0.2599]], "relaxed_in": "r²SCAN+rVV10", "before_relaxation": {"source": "a guess, made by putting other elements into another crystal's structure, and relaxing or resizing it with learned potentials", "space_group": "P-31m", "cell": {"a": 7.021, "c": 5.393}, "sites": [["Pd", "2c", "1/3", "2/3", 0], ["Rh", "1a", 0, 0, 0], ["Te", "6k", 0.327, 0, 0.2488]]}}, "values": {"formation_energy_eV_per_atom": -0.397, "energy_above_hull_meV_per_atom": 0, "cohesive_energy_eV_per_atom": 3.7, "band_gap_eV": 0.0, "states_at_fermi_level_per_eV_per_atom": 0.32, "unenhanced_sommerfeld_coefficient_mJ_per_K2_per_mol_of_atoms": 0.76, "density_g_per_cm3": 8.21, "volume_Å3_per_atom": 24.31, "magnetic_order": "none", "formation_energy_with_spin_orbit_eV_per_atom": -0.391, "band_gap_with_spin_orbit_eV": 0.0, "states_at_fermi_level_with_spin_orbit_per_eV_per_atom": 0.32, "dimensions_of_bonding": 2, "is_polar": false, "nearest_neighbours_Å": {"Rh–Te": 2.65, "Pd–Te": 2.71}, "neighbours": {"Pd": "6 Te at 2.71 Å [PdTe₆ octahedron, angles 81 to 97°]", "Rh": "6 Te at 2.65 Å [RhTe₆ octahedron, angles 84 to 96°]", "Te": "1 Rh at 2.65 Å and 2 Pd at 2.71 Å"}, "lowest_mixture_of_other_formulas": [{"formula": "Pd3RhTe8", "space_group": "C2/m", "share_of_atoms": 0.889, "formation_energy_eV_per_atom": -0.383, "structure_is_from": "Alexandria"}, {"formula": "RhTe2", "space_group": "C2/m", "share_of_atoms": 0.111, "formation_energy_eV_per_atom": -0.479, "structure_is_by_analogy": true}], "energy_above_that_mixture_meV_per_atom": -3}, "notes_on_the_results": {"notes": ["Through its 6 Te, Pd shares edges with 3 Pd and 3 Rh. Through its 6 Te, Rh shares edges with 6 Pd.", "The strongest bonds, judged by their lengths, form layers, and the shortest contact between those is Te–Te at 3.38 Å.", "The RhTe₂ in the mixture lies 24 meV per atom below a measured form, which is in space group Pa-3 (COD 4124648).", "The relaxed crystal is itself among the listed phases, one built by analogy with a form of Pd₂AuTe₆.", "No lower state came from starting with parallel spins."]}, "run_times": {"relaxation_and_ground_state": ["The learned potential PET-MAD, first guess at the structure, which DFT may not use (9 atoms): 10 s on 4 vCPUs (AMD EPYC).", "r²SCAN+rVV10 single point, 4 runs (9 atoms): from 9 s (175 k-points, light settings) to 16 s (175 k-points, spin-polarised, light settings) on 4 vCPUs (AMD EPYC), summing to 53 s.", "r²SCAN+rVV10 relaxation, 2 runs (9 atoms): 15 s (162 k-points, 7 steps) and 15 s (490 k-points, 5 steps) on 16 vCPUs (AMD EPYC).", "r²SCAN+rVV10 single point with band energies (9 atoms, 288 k-points, bands at 157 k-points): 13 s on 16 vCPUs (AMD EPYC).", "r²SCAN+rVV10 single point with density of states (9 atoms, 96 k-points, 768-point k-mesh for the density of states): 11 s on 16 vCPUs (AMD EPYC).", "r²SCAN+rVV10+SOC single point with density of states (9 atoms, 96 k-points, 768-point k-mesh for the density of states): 20 s on 16 vCPUs (AMD EPYC).", "Together these used 24 vCPU-minutes."]}}